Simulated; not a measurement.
{"formula": "SnTa2O6", "space_group": "C2/m", "property": "effective masses", "method": {"name": "r²SCAN without spin–orbit coupling or phonons, as the bare bands' conductivity masses, averaged over each edge's carriers at 300 K", "program": "The DFT code and BoltzTraP2 26.3.1", "known_error": "In our tests against HSE06 with spin–orbit coupling, r²SCAN's mean masses were 8% off for the electrons of 12 semiconductors and 13% off for the holes of nine, which were mostly too light."}, "notes": ["A carrier's mass is the harmonic mean over directions.", "The distance to the next band is the least at one k-point, among the states within 0.1 eV of the edge.", "Spin–orbit coupling on its heavy atoms can change the masses markedly.", "Coordinates of k are in the reciprocal axes of the conventional cell.", "The remaining notes are on the crystal's structure and ground state.", "The gap in r²SCAN is typically 20 to 30% too narrow, by our tests."], "structure": {"cell": {"a": 9.992, "b": 3.847, "c": 7.475, "beta": 114.89}, "sites": [["Sn", "2a", 0, 0, 0], ["Ta", "4i", 0.1765, 0, 0.6187], ["O", "4i", 0.0126, 0, 0.6768], ["O", "4i", 0.3002, 0, 0.4361], ["O", "4i", 0.3273, 0, 0.8654]], "relaxed_in": "r²SCAN", "starting_structure": "a calculated one from the Open Quantum Materials Database"}, "values": {"electron_mass_mₑ": 1.2, "electron_masses_by_direction_mₑ": {"along b": 0.57, "at 17° from [101]": 1.5, "along [10−1]": 12}, "electron_density_of_states_mass_mₑ": 2.1, "effective_density_of_conduction_states_at_300_K_per_cm3": 7.5e+19, "conduction_bottom_at": "zone-boundary point k = (1, 0, −0.5)", "distance_to_the_next_conduction_band_eV": 0.24, "hole_mass_mₑ": 1.9, "hole_masses_by_direction_mₑ": {"at 7° from c": 1.1, "along b": 2.4, "at 7° from the normal to the bc plane": 4.0}, "hole_density_of_states_mass_mₑ": 3.5, "effective_density_of_valence_states_at_300_K_per_cm3": 1.6e+20, "valence_top_at": "near k = (0, 0.38, 0.5)", "distance_to_the_next_valence_band_eV": 2.22}, "ground_state": {"method": "r²SCAN", "program": "dft", "energy_above_hull_meV_per_atom": 108, "magnetic_order": "none"}, "notes_on_the_results": {"notes": ["The remaining notes are on the crystal's structure and ground state.", "The crystal lies 108 meV per atom above another structure of this formula, one from the Materials Project in space group C2/c."]}, "run_times": {"this_property": ["r²SCAN single point with band energies, 2 runs (9 atoms, 72 k-points): 9 s (bands at 1 k-point) and 12 s (bands at 124 k-points) on 4 vCPUs (AMD EPYC).", "r²SCAN single point with band energies, 4 runs (9 atoms, 72 k-points): from 6 s to 10 s (both of those: bands at 320 k-points) on 16 vCPUs (AMD EPYC), summing to 31 s.", "BoltzTraP2, band interpolation and Boltzmann transport (9 atoms, 3 bands, 627 irreducible k-points): 10 s on 4 vCPUs (Intel Xeon).", "Together these used 10 vCPU-minutes."]}}